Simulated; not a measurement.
{"formula": "Hf2Au6Zn", "space_group": "C2/m", "property": "Mössbauer parameters", "of": {"nucleus": "197Au"}, "method": {"name": "r²SCAN", "program": "dft", "known_error": "Those of linear gold(I) were 11 to 38% too small, and those of square-planar gold(III) up to 1.9 mm/s off, most of all where the measured one is near zero."}, "notes": ["Spin–orbit coupling is left out, which can move the gradients at and beside Hf and Au. In our tests it moved some heavy elements' by next to nothing, and Bi's in Bi₂Se₃ by over half.", "Where the asymmetry is near 1, the signs and Vzz's axis say little.", "The line was fitted to shifts from −1.47 to +2.45 mm/s, so one outside that range may be further off."], "structure": {"cell": {"a": 4.945, "b": 15.085, "c": 4.949, "beta": 119.25}, "sites": [["Hf", "4g", 0, 0.1626, 0], ["Au", "4i", 0.3294, 0, 0.1725], ["Au", "8j", 0.1675, 0.3337, 0.3311], ["Zn", "2c", 0, 0, 0.5]], "relaxed_in": "r²SCAN", "starting_structure": "a calculated one from the Alexandria database"}, "values": {"sites": {"Au1": {"isomer_shift_mm_per_s": null, "quadrupole_splitting_mm_per_s": 1.36, "Vzz_1e21_V_per_m2": 11.2, "asymmetry": 0.96, "Vzz_axis": "along b"}, "Au2": {"isomer_shift_mm_per_s": null, "quadrupole_splitting_mm_per_s": -1.63, "Vzz_1e21_V_per_m2": -14.6, "asymmetry": 0.58, "Vzz_axis": "at 80° to its shortest bond (to Hf)"}}}, "ground_state": {"method": "r²SCAN", "program": "dft", "energy_above_hull_meV_per_atom": 19, "magnetic_order": "none"}, "notes_on_the_results": {"notes": ["The parameters are for atoms at rest. Velocities are for the γ ray of 77.3 keV. The splitting has the sign of eQVzz, for the ground level's tabulated quadrupole moment Q of +547 mb (Stone, IAEA, INDC(NDS)-0833, 2021). A site's number counts its element's sites in the structure's order.", "At Au1 the isomer shift comes out as +2.55 mm/s.", "At Au2 the isomer shift comes out as +3.82 mm/s.", "By Löwdin's projections in the DFT code, Au1's d orbitals hold 9.68 electrons, and dxy + dx²−y² − (dxz + dyz)/2 − dz² is +0.07, with z along the axis of Vzz; Au2's d orbitals hold 9.59 electrons, and dxy + dx²−y² − (dxz + dyz)/2 − dz² is +0.04, with z along the axis of Vzz. These counts move charge from anions to cations, so they compare only between sites with like neighbours, and to about 0.03 electron. A positive imbalance makes Vzz more positive, but uneven p orbitals, which aren't counted, often outweigh it.", "The isomer shift is against a source in Pt, from the density at the nucleus by a straight line that is fitted to the measured shifts of 12 sites. It misses those by nearly a fifth of their range, so the shift isn't given as a value."]}, "run_times": {"this_property": ["r²SCAN single point with electric field gradients (9 atoms, 3,072 k-points): 2.4 min on 16 vCPUs (Intel Xeon).", "r²SCAN single point with electric field gradients on a coarser k-mesh as a check (9 atoms, 1,404 k-points): 42 s on 16 vCPUs (Intel Xeon).", "r²SCAN single point (9 atoms, 600 k-points): 24 s on 16 vCPUs (AMD EPYC).", "Together these used 55 vCPU-minutes."]}}